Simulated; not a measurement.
{"formula": "C11H18EuI2N4O3", "space_group": "P-1", "property": "magnetic ground state among collinear orders", "method": {"name": "r²SCAN+rVV10", "program": "dft", "known_error": "On compounds whose moments are Eu's in our tests, it told rightly whether a magnet has a net moment or is an antiferromagnet in 40 of 65, gave a net moment to 25 of the 51 antiferromagnets, and gave moments to all 6 that have no magnetic order. Its competing phases and elements may have used any of our builds. Put on one zero, their energies agreed within 0.13 meV per atom in nine of ten, but about one magnetic run in fifty ended in another state."}, "notes": ["The moments are spins alone, and a site's is that within a sphere whose radius is about 0.4 of its atom's shortest bond.", "The values with spin–orbit coupling rest on a further run, with no atom moved and the spins started along c. All the others leave it out.", "r²SCAN can make the volume of a compound of divalent Eu 5% too small.", "r²SCAN puts europium's filled 4f states too high, so the real gap may be much wider than r²SCAN's."], "caution": "Some of these results are doubtful; see the notes after them.", "values": {"magnetic_order": "ferromagnetic", "kind_of_order_is_decided_in_this_method": false, "net_moment_μB_per_formula_unit": 7.0, "magnetisation_T": 0.18, "site_moments_μB": {"Eu": 6.51}, "with_spin_orbit": {"sizes_of_spin_moments_μB": {"Eu": 6.47}, "net_spin_moment_μB_per_formula_unit": 6.98}, "without_it_on_the_same_k_points": {"sizes_of_spin_moments_μB": {"Eu": 6.51}, "net_spin_moment_μB_per_formula_unit": 7.0}, "list_of_orders": [{"order": "parallel spins", "energy_meV_per_magnetic_atom": 0}, {"order": "spins opposed in none of the Eu–Eu pairs at 6.80 Å, none at 7.94 Å and all at 9.19 Å", "energy_meV_per_magnetic_atom": 0.0}, {"order": "spins opposed in none of the Eu–Eu pairs at 6.80 Å, all at 7.94 Å and all at 9.19 Å", "energy_meV_per_magnetic_atom": 0.0}, {"order": "spins opposed in none of the Eu–Eu pairs at 6.80 Å, all at 7.94 Å and none at 9.19 Å", "energy_meV_per_magnetic_atom": 0.0}, {"order": "spins opposed in all of the Eu–Eu pairs at 6.80 Å, all at 7.94 Å and all at 9.19 Å", "energy_meV_per_magnetic_atom": 3.5}]}, "structure": {"cell": {"a": 8.471, "b": 9.187, "c": 11.452, "alpha": 92.42, "beta": 94.61, "gamma": 95.23}, "sites": [["N", "2i", 0.0217, 0.058, 0.3532], ["N", "2i", 0.0674, 0.8774, 0.1086], ["N", "2i", 0.1382, 0.1583, 0.5395], ["N", "2i", 0.1572, 0.9318, 0.9216], ["H", "2i", 0.0062, 0.6278, 0.3468], ["H", "2i", 0.0521, 0.4711, 0.1926], ["H", "2i", 0.0861, 0.166, 0.2068], ["H", "2i", 0.1151, 0.6039, 0.7358], ["H", "2i", 0.1434, 0.5073, 0.8673], ["H", "2i", 0.1847, 0.7299, 0.2052], ["H", "2i", 0.2613, 0.3638, 0.3228], ["H", "2i", 0.2868, 0.3495, 0.5419], ["H", "2i", 0.318, 0.8914, 0.6257], ["H", "2i", 0.339, 0.819, 0.8655], ["H", "2i", 0.3664, 0.6772, 0.0465], ["H", "2i", 0.4164, 0.4629, 0.8304], ["H", "2i", 0.3965, 0.5425, 0.2265], ["H", "2i", 0.4374, 0.5021, 0.6802], ["H", "2i", 0.4098, 0.0046, 0.3527], ["H", "2i", 0.4413, 0.9853, 0.201], ["H", "2i", 0.4552, 0.1625, 0.2707], ["H", "2i", 0.5019, 0.2552, 0.6626], ["Eu", "2i", 0.1797, 0.1376, 0.768], ["C", "2i", 0.0433, 0.0584, 0.471], ["C", "2i", 0.0606, 0.9486, 0.0082], ["C", "2i", 0.0689, 0.5131, 0.7859], ["C", "2i", 0.1008, 0.1665, 0.3018], ["C", "2i", 0.1778, 0.7835, 0.1224], ["C", "2i", 0.1988, 0.2759, 0.3655], ["C", "2i", 0.2137, 0.2671, 0.4862], ["C", "2i", 0.2631, 0.8337, 0.9361], ["C", "2i", 0.2785, 0.755, 0.0364], ["C", "2i", 0.4754, 0.4355, 0.7526], ["C", "2i", 0.478, 0.0489, 0.2828], ["O", "2i", 0.0732, 0.377, 0.7204], ["O", "2i", 0.3553, 0.9619, 0.6913], ["O", "2i", 0.4345, 0.2824, 0.7237], ["I", "2i", 0.2726, 0.6942, 0.4748], ["I", "2i", 0.2967, 0.2975, 0.0277]], "relaxed_in": "r²SCAN+rVV10", "starting_structure": "a measured one from the Crystallography Open Database"}, "ground_state": {"method": "r²SCAN+rVV10", "program": "dft", "energy_above_hull_meV_per_atom": 198}, "notes_on_the_results": {"notes": ["By their coarse meshes of k-points, the list's energies can be several meV off.", "Its volume ends 5% smaller than in the measured structure from which it began. The calculation leaves out thermal and zero-point expansion.", "The magnetic order is undecided, since the lowest states are too close to rank with confidence. One of them has opposed spins and no net moment, and the values are for another.", "This is the lowest state found from 16 collinear starts. The list's distances and energies, per Eu, are from rougher runs with fewer k-points, on the structure relaxed from parallel spins. With the full k-points, and relaxed only where that promised a gain, the best other state lies within 0.1 meV per Eu of it. The list leaves out further states, from +3.5 up.", "The ground state's band edges weren't searched for again with spin–orbit coupling, so its gap with that may be too wide."]}}